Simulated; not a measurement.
{"formula": "YPS", "space_group": "P4/nmm", "property": "Bader charges", "method": {"name": "r²SCAN, with Bader's analysis of the density", "program": "our DFT code", "known_error": "In our tests on over 100 crystals, our DFT code's and VASP's mean charges of an element differed by 0.01 e in the median, and by about 0.3 e at most, in perchlorates, where our DFT code's match a calculation with all the electrons."}, "notes": ["A Bader charge is not an oxidation state: in a salt it's usually smaller, and in an alloy it also counts how the atoms share the space.", "Our own script averages the atoms' charges, and gives any maximum of the density on a bond between two like atoms of a non-metal or metalloid to those atoms.", "Electrons between the atoms, as in an electride, count as an atom's unless the density has a maximum there."], "caution": "The crystal's structure or ground state is in some doubt; see the notes after the results.", "values": {"mean_charges_e": {"Y": 1.93, "P": -0.6, "S": -1.33}, "mean_basin_volumes_Å3": {"Y": 13.7, "P": 20.5, "S": 24.1}}, "structure": {"origin_choice": 2, "cell": {"a": 3.702, "c": 8.498}, "sites": [["Y", "2c", 0.25, 0.25, 0.2808], ["P", "2a", 0.75, 0.25, 0], ["S", "2c", 0.25, 0.25, 0.6259]], "relaxed_in": "r²SCAN", "starting_structure": "a calculated one from the Alexandria database"}, "ground_state": {"method": "r²SCAN", "program": "our DFT code", "energy_above_hull_meV_per_atom": 62, "magnetic_order": "none"}, "notes_on_the_results": {"notes": ["The remaining notes are on the crystal's structure and ground state.", "The crystal lies 62 meV per atom above another structure of this formula, one from the Materials Project in space group Pnma."]}, "run_times": {"this_property": ["Our DFT code, r²SCAN single point with Bader charges (6 atoms, 726 k-points): 11 s on 4 vCPUs (Intel Xeon)."]}}